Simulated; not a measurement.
{"formula": "SrCd2O3", "space_group": "Immm", "property": "relaxed structure and formation energy", "method": {"name": "r²SCAN", "program": "dft", "known_error": "On oxides and halides in our tests, it missed measured formation enthalpies by 0.07 eV per atom and volumes by 1% on average. Its competing phases and elements may have used any of our builds. Put on one zero, their energies agreed within 0.13 meV per atom in nine of ten, but about one magnetic run in fifty ended in another state."}, "notes": ["A learned potential took the relaxation's first steps, and DFT finished it. No distortion of lower symmetry was looked for, except any that an order of spins or orbitals brings, so the crystal may be unstable against one.", "The hull is built from a list of measured and predicted phases of these elements, in the same method. Most of those were relaxed by a learned potential and then loosely by DFT, which in a few left the potential's cell as it was.", "A label such as O1 counts that element's sites, in the structure's order.", "The formation energy is relative to fcc Sr (ferromagnetic in r²SCAN, unlike the real metal; the moments lower that metal by about 8 meV per Sr atom), hcp Cd and O₂ molecules.", "Our list of phases has no other structure of this formula, so none was compared.", "The gap of an oxide of Zn, Cd, In or tetravalent Sn in r²SCAN is often half the real one."], "structure": {"cell": {"a": 3.423, "b": 4.931, "c": 10.151}, "sites": [["Sr", "2a", 0, 0, 0], ["Cd", "4i", 0, 0, 0.3316], ["O", "2d", 0.5, 0, 0.5], ["O", "4j", 0.5, 0, 0.1792]], "relaxed_in": "r²SCAN", "before_relaxation": {"source": "a calculated one from the Alexandria database", "space_group": "Immm", "cell": {"a": 3.474, "b": 5.007, "c": 10.275}, "sites": [["Sr", "2a", 0, 0, 0], ["Cd", "4i", 0, 0, 0.3312], ["O", "2d", 0.5, 0, 0.5], ["O", "4j", 0.5, 0, 0.178]]}}, "values": {"formation_energy_eV_per_atom": -1.823, "energy_above_hull_meV_per_atom": 12, "cohesive_energy_eV_per_atom": 3.9, "band_gap_eV": 1.2, "gap_is_direct": true, "least_direct_gap_eV": 1.2, "density_g_per_cm3": 6.99, "volume_Å3_per_atom": 14.28, "magnetic_order": "none", "dimensions_of_bonding": 3, "is_polar": false, "nearest_neighbours_Å": {"Cd–O": 2.31, "Sr–O": 2.47}, "neighbours": {"Sr": "6 O (2 at 2.47 and 4 at 2.50 Å) [SrO₆ octahedron, angles 87 to 93°]", "Cd": "6 O (2 at 2.31, 2 at 2.42 and 2 at 2.47 Å) [CdO₆ octahedron, angles 87 to 96°]", "O1": "4 Cd at 2.42 Å and 2 Sr at 2.47 Å", "O2": "4 Cd (2 at 2.31 and 2 at 2.47 Å) and 2 Sr at 2.50 Å"}, "shortest_distances_of_other_pairs_Å": {"Sr–Cd": 3.37, "Cd–Cd": 3.42, "Sr–Sr": 3.42}, "lowest_mixture_of_other_formulas": [{"formula": "SrCdO2", "space_group": "Pnma", "share_of_atoms": 0.667, "formation_energy_eV_per_atom": -2.124, "structure_is_by_analogy": true}, {"formula": "CdO", "space_group": "Fm-3m", "share_of_atoms": 0.333, "formation_energy_eV_per_atom": -1.257, "structure_is_from": "the Materials Project"}], "energy_above_that_mixture_meV_per_atom": 12}, "notes_on_the_results": {"notes": ["Through its 6 O, Sr shares edges with 2 Sr and 10 Cd, and corners with 2 Sr (Sr–O–Sr 180°) and 4 Cd. Through its 6 O, Cd shares edges with 5 Sr and 7 Cd, and corners with 2 Sr and 4 Cd (Cd–O–Cd 175 to 180°).", "The relaxed crystal is itself among the listed phases, one from Alexandria.", "No moments survive from a start with parallel spins.", "The band gap is direct, at Γ. The valence bands are as high at the zone-boundary point k = (0, 0, 1), to within 0.01 eV. Here k is in the reciprocal axes of the conventional cell."]}, "run_times": {"relaxation_and_ground_state": ["The learned potential PET-MAD, first guess at the structure, which DFT may not use (6 atoms): 9 s on 4 vCPUs (AMD EPYC).", "r²SCAN single point, 2 runs (6 atoms): 8 s (120 k-points, spin-polarised) and 9 s (432 k-points) on 4 vCPUs (Intel Xeon).", "r²SCAN relaxation (6 atoms, 120 k-points, 4 steps): 5 s on 4 vCPUs (Intel Xeon).", "r²SCAN single point with band energies, 2 runs (6 atoms, 120 k-points): 7 s (bands at 19 k-points) and 11 s (bands at 110 k-points) on 4 vCPUs (Intel Xeon).", "Together these used 3.3 vCPU-minutes."]}}